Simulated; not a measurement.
{"formula": "TiNb6Mo", "space_group": "Cmmm", "property": "electric field gradients and quadrupole couplings", "method": {"name": "r²SCAN", "program": "dft", "known_error": "In our tests on 74 crystals, none a known magnet or with a U, 83 quadrupole couplings lay typically 10% from the measured ones, but small ones can be far off, and in four salts with nearly degenerate d orbitals Fe's Mössbauer splittings were mostly 1.6 to 3 times too large."}, "notes": ["The gradients are for atoms at rest. Vzz is the tensor's principal value of largest size. A coupling is the size of eQVzz/h, for the isotope's tabulated quadrupole moment Q (Stone, IAEA, INDC(NDS)-0833, 2021). A site's number counts its element's sites in the structure's order.", "The gradients are those of the magnetic state, whose order, uneven filling of the orbitals or slight distortion can give a site a gradient or an asymmetry that the structure's symmetry forbids. Where it makes a site's atoms differ, the largest is given. An NQR line leaves out the hyperfine field of that order, which would split it."], "caution": "Some of these results are doubtful; see the notes after them.", "structure": {"cell": {"a": 6.588, "b": 9.237, "c": 4.615}, "sites": [["Ti", "2a", 0, 0, 0], ["Nb", "4e", 0.25, 0.25, 0], ["Nb", "4h", 0.2622, 0, 0.5], ["Nb", "4j", 0, 0.2423, 0.5], ["Mo", "2b", 0.5, 0, 0]], "relaxed_in": "r²SCAN", "starting_structure": "a calculated one from the Alexandria database"}, "values": {"sites": {"Ti": {"Vzz_1e21_V_per_m2": -0.85, "asymmetry": 0.7, "isotope": "49Ti", "quadrupole_coupling_size_MHz": 5.09, "highest_NQR_line_MHz": 1.03}, "Nb1": {"Vzz_1e21_V_per_m2": 2.11, "asymmetry": 0.9, "Vzz_axis": "towards a neighbouring Ti", "isotope": "93Nb", "quadrupole_coupling_size_MHz": 16.4, "highest_NQR_line_MHz": 2.54}, "Nb2": {"Vzz_1e21_V_per_m2": -0.33, "asymmetry": 0.92, "Vzz_axis": "along c", "isotope": "93Nb", "quadrupole_coupling_size_MHz": 2.54, "highest_NQR_line_MHz": 0.392}, "Nb3": {"Vzz_1e21_V_per_m2": 0.57, "asymmetry": 0.85, "Vzz_axis": "along b", "isotope": "93Nb", "quadrupole_coupling_size_MHz": 4.41, "highest_NQR_line_MHz": 0.689}, "Mo": {"Vzz_1e21_V_per_m2": 0.91, "asymmetry": 0.88, "isotope": "95Mo", "quadrupole_coupling_size_MHz": 0.485, "highest_NQR_line_MHz": 0.131}}}, "ground_state": {"method": "r²SCAN", "program": "dft", "energy_above_hull_meV_per_atom": 19, "magnetic_order": "antiferromagnetic", "kind_of_order_is_decided_in_this_method": false}, "notes_on_the_results": {"notes": ["At Nb2, a coarser mesh of k-points changes the gradient by 13%.", "At Nb3, a coarser mesh of k-points changes the gradient by 11%.", "By Löwdin's projections, Nb1's d orbitals hold 4.37 electrons, and dxy + dx²−y² − (dxz + dyz)/2 − dz² is −0.05, with z along the axis of Vzz; Nb2's d orbitals hold 4.35 electrons, and dxy + dx²−y² − (dxz + dyz)/2 − dz² is +0.04, with z along the axis of Vzz; Nb3's d orbitals hold 4.40 electrons, and dxy + dx²−y² − (dxz + dyz)/2 − dz² is +0.01, with z along the axis of Vzz. These counts move charge from anions to cations, so they compare only between sites with like neighbours, and to about 0.03 electron. A positive imbalance makes Vzz more positive, but uneven p orbitals, which aren't counted, often outweigh it.", "At Ti and Mo, a coarser mesh of k-points may change the gradient by up to a quarter, or by 0.04 × 10²¹ V/m² where it is small.", "Where the asymmetry is near 1, Vzz's sign and axis say little.", "The remaining notes are on the crystal's structure and ground state.", "The magnetic order is undecided, since the lowest states are too close to rank with confidence. DFT often gives a metal weak moments that the real one lacks, so this one's may not be real."]}, "run_times": {"this_property": ["r²SCAN single point with electric field gradients, 2 runs (16 atoms, spin-polarised): 44 s (360 k-points) and 2.4 min (847 k-points) on 16 vCPUs (Intel Xeon).", "r²SCAN single point (16 atoms, 360 k-points, spin-polarised): 51 s on 16 vCPUs (Intel Xeon).", "Together these used 63 vCPU-minutes."]}}